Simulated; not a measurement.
{"formula": "SrY5Te6", "space_group": "C2/m", "property": "electric field gradients and quadrupole couplings", "method": {"name": "r²SCAN+rVV10", "program": "dft", "known_error": "In our tests on 74 crystals, 83 quadrupole couplings of various elements lay typically 10% from the measured ones, and within 25% four times in five, though small ones can be far off."}, "notes": ["The gradients are for atoms at rest. Vzz is the tensor's principal value of largest size. A coupling is the size of eQVzz/h, for the isotope's tabulated quadrupole moment Q (Stone, IAEA, INDC(NDS)-0833, 2021). A site's number counts its element's sites in the structure's order.", "Spin–orbit coupling is left out, which can move the gradients at and beside Te. In our tests it moved some heavy elements' by next to nothing, and Bi's in Bi₂Se₃ by over half."], "values": {"sites": {"Sr": {"Vzz_1e21_V_per_m2": -0.6, "asymmetry": 0.09, "Vzz_axis": "towards a neighbouring Te", "isotope": "87Sr", "quadrupole_coupling_size_MHz": 4.41, "highest_NQR_line_MHz": 0.734}, "Y1": {"Vzz_1e21_V_per_m2": -2.92, "asymmetry": 0.03}, "Y2": {"Vzz_1e21_V_per_m2": 0.43, "asymmetry": 0.15}, "Y3": {"Vzz_1e21_V_per_m2": 1.54, "asymmetry": 0.23}, "Te1": {"Vzz_1e21_V_per_m2": -3.25, "asymmetry": 0.07}, "Te2": {"Vzz_1e21_V_per_m2": -4.16, "asymmetry": 0.17}}}, "structure": {"cell": {"a": 7.596, "b": 13.184, "c": 7.607, "beta": 109.57}, "sites": [["Sr", "2a", 0, 0, 0], ["Y", "2d", 0, 0.5, 0.5], ["Y", "4g", 0, 0.3334, 0], ["Y", "4h", 0, 0.1577, 0.5], ["Te", "4i", 0.2602, 0, 0.751], ["Te", "8j", 0.2423, 0.328, 0.7416]], "relaxed_in": "r²SCAN+rVV10", "starting_structure": "a calculated one from the Alexandria database"}, "ground_state": {"method": "r²SCAN+rVV10", "program": "dft", "energy_above_hull_meV_per_atom": 47, "magnetic_order": "none"}, "notes_on_the_results": {"notes": ["At Y1, Y2, Y3, Te1 and Te2, a coarser mesh of k-points may change the gradient by up to a quarter, or by 0.04 × 10²¹ V/m² where it is small."]}, "run_times": {"this_property": ["r²SCAN+rVV10 single point with electric field gradients, 2 runs (12 atoms): 21 s (576 k-points) and 22 s (294 k-points) on 16 vCPUs (AMD EPYC)."]}}